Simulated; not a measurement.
{"formula": "CaFe2Ti2(PO4)6", "space_group": "R3", "property": "Bader charges", "method": {"name": "r²SCAN+U (U = 2.5 eV on Fe and 1.4 eV on Ti), with Bader's analysis of the density", "program": "our DFT code", "known_error": "In our tests on over 100 crystals, our DFT code's and VASP's mean charges of an element differed by 0.01 e in the median, and by about 0.3 e at most, in perchlorates, where our DFT code's match a calculation with all the electrons."}, "notes": ["Sites are numbered by element in the order of the structure's list, and are given only where an element's atoms differ by 0.05 e or more.", "A Bader charge is not an oxidation state: in a salt it's usually smaller, and in an alloy it also counts how the atoms share the space.", "Our own script averages the atoms' charges, and gives any maximum of the density on a bond between two like atoms of a non-metal or metalloid to those atoms.", "The remaining notes are on the crystal's structure and ground state.", "In our tests on oxides, the gap in r²SCAN with a U missed measured ones by 0.5 eV on average, and was about as often too wide as too narrow.", "r²SCAN+U can choose the wrong magnetic order, or give one to a crystal that really has none."], "caution": "The crystal's structure or ground state is in some doubt; see the notes after the results.", "structure": {"cell": {"a": 8.273, "c": 22.185}, "sites": [["Ca", "3a", 0, 0, -0.0003], ["Fe", "3a", 0, 0, 0.1473], ["Fe", "3a", 0, 0, 0.6473], ["Ti", "3a", 0, 0, 0.3537], ["Ti", "3a", 0, 0, 0.853], ["P", "9b", 0.0037, 0.2852, 0.747], ["P", "9b", 0.0427, 0.6637, 0.918], ["O", "9b", 0.0192, 0.8102, 0.1919], ["O", "9b", -0.0271, 0.805, 0.9133], ["O", "9b", 0.0846, 0.219, 0.6955], ["O", "9b", 0.0825, 0.2246, 0.4004], ["O", "9b", 0.144, 0.4756, 0.4733], ["O", "9b", 0.1872, 0.7385, 0.969], ["O", "9b", 0.2022, 0.7494, 0.2633], ["O", "9b", 0.1447, 0.4937, 0.7503]], "relaxed_in": "r²SCAN+U (U = 2.5 eV on Fe and 1.4 eV on Ti)", "starting_structure": "a calculated one from the Materials Project"}, "values": {"mean_charges_e": {"Ca": 1.7, "Fe": 2.1, "Ti": 2.51, "P": 3.9, "O": -1.43}, "charges_of_unlike_sites_e": {"O1": -1.42, "O2": -1.5, "O3": -1.37, "O4": -1.45, "O5": -1.43, "O6": -1.47, "O7": -1.32, "O8": -1.48}, "mean_basin_volumes_Å3": {"Ca": 13.0, "Fe": 7.0, "Ti": 6.7, "P": 2.8, "O": 15.4}}, "ground_state": {"method": "r²SCAN+U", "program": "our DFT code", "energy_above_hull_meV_per_atom": 53, "magnetic_order": "ferromagnetic", "kind_of_order_is_decided_in_this_method": false}, "notes_on_the_results": {"notes": ["The basins leave out 3% of the cell, where the density is under 0.001 electrons per bohr³.", "The remaining notes are on the crystal's structure and ground state.", "The crystal's relaxation moved far from the starting structure.", "The magnetic order is undecided, since the lowest states are too close to rank with confidence."]}, "run_times": {"this_property": ["Our DFT code, r²SCAN+U single point with Bader charges (35 atoms, 128 k-points, spin-polarised): 87 s on 16 vCPUs (AMD EPYC)."]}}